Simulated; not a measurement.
{"formula": "CaLa6Zn2", "space_group": "C2/m", "property": "plasma frequency and Fermi velocity", "method": {"name": "r²SCAN", "program": "The DFT code and BoltzTraP2 26.3.1", "known_error": "In our tests on 28 metals, its plasma frequencies missed the measured ones by 13% in the median and were mostly too high, most of all in the magnets Fe and FeSn, at 1.7 and 2.6 times the measured."}, "notes": ["BoltzTraP2 interpolated the bands from 1487 irreducible k-points. The sums over the Fermi surface are at 300 K, without spin–orbit coupling. The plasma frequency is Drude's, unscreened. All electrons are taken to have one mean free path λ, which isn't calculated. Correlations that make electrons heavier are left out.", "These are the figures of the magnetic order that is given, and can change much with that order."], "caution": "The crystal's structure or ground state is in some doubt; see the notes after the results.", "structure": {"cell": {"a": 13.237, "b": 3.804, "c": 12.425, "beta": 109.68}, "sites": [["Ca", "2a", 0, 0, 0], ["La", "4i", 0.03, 0, 0.3265], ["La", "4i", 0.3063, 0, 0.1278], ["La", "4i", 0.3071, 0, 0.4035], ["Zn", "4i", 0.3563, 0, 0.8031]], "relaxed_in": "r²SCAN", "starting_structure": "a calculated one from the Alexandria database"}, "values": {"plasma_frequency_eV": 2.55, "rms_fermi_velocity_1e5_m_per_s": 3.02, "resistivity_times_mean_free_path_1e-16_ohm_m2": 24.7, "lowest_plasma_frequency_eV": 2.21, "highest_plasma_frequency_eV": 2.76, "resistivity_times_mean_free_path_along_best_axis_1e-16_ohm_m2": 21.8, "resistivity_times_mean_free_path_along_worst_axis_1e-16_ohm_m2": 31.7, "spin_polarisation_of_current_percent": 6}, "ground_state": {"method": "r²SCAN", "program": "dft", "energy_above_hull_meV_per_atom": 12, "magnetic_order": "ferromagnetic", "kind_of_order_is_decided_in_this_method": false}, "notes_on_the_results": {"notes": ["The plasma frequency is 2.76 eV along b, 2.66 at 10° from a and 2.21 at 10° from the normal to the ab plane, with a root mean square of 2.55.", "The resistivity times λ is 21.8 × 10⁻¹⁶ Ω m² along b, 22.6 at 14° from a and 31.7 at 14° from the normal to the ab plane, with a harmonic mean of 24.7.", "The mean plasma frequency is 1.86 eV for the majority spin and 1.75 eV for the minority spin, which add in squares. In these sums the two spins have 0.47 and 0.42 states per eV and atom, with root-mean-square velocities of 3.02 and 3.03 × 10⁵ m/s. With one relaxation time, the current's spin polarisation is 6%, in favour of the majority spin.", "The remaining notes are on the crystal's structure and ground state.", "The magnetic order is undecided, since a rougher run with opposed spins, which are slight within the atomic spheres, ended near or below parallel spins and wasn't followed up. DFT often gives a metal weak moments that the real one lacks, so this one's may not be real."]}, "run_times": {"this_property": ["r²SCAN single point with band energies, 8 runs (9 atoms, 320 k-points, spin-polarised): from 74 s (bands at 320 k-points) to 2.2 min (bands at 744 k-points) on 16 vCPUs, summing to 14 min.", "BoltzTraP2, band interpolation and Boltzmann transport, 4 runs (9 atoms): from 4 s (15 bands, 216 irreducible k-points) to 16 s (16 bands, 1,487 irreducible k-points) on 4 vCPUs (Intel Xeon), summing to 34 s.", "Together these used 3.7 vCPU-hours."]}}